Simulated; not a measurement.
{"material": "In(101) on CaMoO₄(112) (scheelite structure)", "family": "metal films on oxides and halides", "design": {"metal": "In(101)", "substrate": "CaMoO4(112)"}, "interface": "In(101) on CaMoO₄(112) (scheelite structure)", "metal_structure": "body-centred tetragonal", "model": "A clean film on a clean face, at 0 K. It is strained to a common cell with at least six of its atoms to a layer, and never to a smaller one or a multiple of that, even where the two lattices match, so it usually meets the face at many different sites. The work of adhesion is the work to part them, or twice the metal's surface energy if that is less. The contact angle follows from it by the Young–Dupré equation.", "method": "r²SCAN+rVV10 with PAW at 450 eV, in the DFT code. The learned potential PET-MAD searched for the face's reconstruction and the film's placing, and DFT relaxed the lowest that it found, with the ceramic's lower half held and the film's outer layers rigid. There is no dipole correction. Each material's crystal and surface energy, and an insulator's band edges, were calculated once beforehand, and aren't among this design's timed runs.", "check_against_measurements": {"summary": "The work of adhesion was compared with published wetting, mostly read at second hand (Harding 1970, Ogino 1973, Li 1992, Gladkikh 2015, and others). Nearly all is of liquid drops, whose works were divided by 0.78, the median ratio of the liquids' measured tensions to the calculated surface energies. On 46 pairs, changes were 0.73 J/m² off, against 0.84 for predicting none, but changes of substrate alone were no better than predicting none, and Fe, Co and Ni on silica came out about 1 J/m² too low. So the least change is supported only for a change of metal. A single contact angle, fitted to all pairs, does better, at 0.60. Pairs that reacted in the laboratory were left out, though some are allowed here, such as Ti on MgO. The angle was not scored, and the height and the barrier are unchecked. Three pairs that were found later, on Y₂O₃ and BaTiO₃, were missed by 0.4 to 0.6 J/m², and leave those figures nearly as they are. Only 16 of the listed crystals were compared, so the rest are unchecked, as are films of Sb, Bi and compounds.", "properties": {"work of adhesion": {"bar": "missed, with an error in a change of 0.73 J/m² where at most 0.45 was allowed, and 73% of signs right where 80% were needed", "least_change_taken_as_resolved": "0.8 J/m²"}}, "failed": {"a work of adhesion's change between two substrates": "an error in a change of 0.68 J/m², against a bar of 0.45 and 0.60 for predicting no change"}}, "warnings": ["A barrier below about 1 eV may be no barrier at all, since r²SCAN's Fermi level stops near its own conduction edge, which lies up to 0.8 eV below HSE06's.", "There is no Hubbard U, and no spin unless the metal is a magnet, so electrons that pass to the oxide's cations are poorly described."], "caution": "Some of these results are doubtful; see the notes after them.", "work_of_adhesion_J_per_m2": 0.4, "work_to_part_J_per_m2": 0.4, "work_to_part_before_sides_relax_J_per_m2": 0.47, "work_to_part_by_PET_MAD_J_per_m2": 0.25, "given_back_as_sides_relax_J_per_m2": {"film": 0.03, "ceramic": 0.04}, "contact_angle_degrees": 103, "metal_surface_energy_J_per_m2": 0.52, "ceramic_surface_energy_mean_of_both_faces_J_per_m2": 0.8, "first_layer_above_highest_ceramic_atom_angstrom": 1.94, "first_layer_to_nearest_ceramic_atom": {"In–O": {"least_angstrom": 2.39, "mean_angstrom": 3.14, "film_atoms": 10, "film_atoms_near_the_least": 3, "near_means_within_angstrom": 0.35}, "In–Ca": {"least_angstrom": 3.63, "mean_angstrom": 4.19, "film_atoms": 10, "film_atoms_near_the_least": 3, "near_means_within_angstrom": 0.35}, "In–Mo": {"least_angstrom": 3.84, "mean_angstrom": 4.24, "film_atoms": 10, "film_atoms_near_the_least": 6, "near_means_within_angstrom": 0.35}}, "in_the_top_angstrom_of_a_cell_of_the_bare_face": "2 O", "area_angstrom2": 99.2, "film_principal_strains": [0.0641, -0.0183], "angle_as_laid_between_film_shortest_in_plane_bond_and_face_shortest_repeat_degrees": 65.4, "k_mesh": [4, 2, 1], "electron_barrier_with_HSE06_edges_eV": 0.54, "ceramic_HSE06_gap_on_its_mesh_eV": 4.86, "barrier_range_over_the_middle_atoms_eV": 0.53, "barrier_definition": "The bulk's HSE06 conduction edge, lined up on the electrostatic potential at the slab's middle atoms, less the slab's r²SCAN+rVV10 Fermi level. The range is the span of those atoms' line-ups. That span is between single sites of a thin, relaxed slab, and isn't the mean's error. In 173 test designs the innermost atoms alone moved the mean by at most about 0.25 eV.", "bulk_HSE06_and_r2SCAN_edges_seconds_on_16_CPUs": 61, "crystals": ["CaMoO₄ is indexed in I41/a, with a = 5.202 Å, c = 11.306 Å, as DFT relaxed it. It started from the Crystallography Open Database's entry 1570754, which PET-MAD relaxed first."], "structure_relaxed_by_PET_MAD": {"cell_angstrom": [[0.0, 6.744, 0.0], [-14.713, 0.0, 0.0], [0.0, 0.0, 30.587]], "elements": ["O", "O", "O", "O", "O", "O", "O", "O", "Ca", "Ca", "Ca", "Ca", "Mo", "Mo", "Mo", "Mo", "O", "O", "O", "O", "O", "O", "O", "O", "O", "O", "O", "O", "O", "O", "O", "O", "Ca", "Ca", "Ca", "Ca", "Mo", "Mo", "Mo", "Mo", "O", "O", "O", "O", "O", "O", "O", "O", "O", "O", "O", "O", "O", "O", "O", "O", "Ca", "Ca", "Ca", "Ca", "Mo", "Mo", "Mo", "Mo", "O", "O", "O", "O", "O", "O", "O", "O", "In", "In", "In", "In", "In", "In", "In", "In", "In", "In", "In", "In", "In", "In", "In", "In", "In", "In", "In", "In", "In", "In", "In", "In", "In", "In", "In", "In", "In", "In", "In", "In", "In", "In", "In", "In", "In", "In", "In", "In"], "positions_angstrom": [[-1.695, 5.919, 5.5], [-9.052, 5.919, 5.5], [-1.399, 2.214, 6.372], [-8.756, 2.214, 6.372], [-6.949, 4.402, 6.59], [-14.306, 4.402, 6.59], [-5.829, 1.802, 6.787], [-13.186, 1.802, 6.787], [-5.646, 6.228, 7.315], [-13.003, 6.228, 7.315], [-3.587, 2.626, 7.288], [-10.944, 2.626, 7.288], [-1.885, 6.106, 7.173], [-9.242, 6.106, 7.173], [-14.657, 2.782, 7.171], [-7.3, 2.782, 7.171], [-3.403, 0.334, 7.366], [-10.76, 0.334, 7.366], [-2.314, 4.508, 7.869], [-9.671, 4.508, 7.869], [-0.401, 0.045, 7.966], [-7.758, 0.045, 7.966], [-5.136, 4.104, 8.541], [-12.493, 4.104, 8.541], [-0.275, 2.772, 8.938], [-7.632, 2.772, 8.938], [-5.15, 0.11, 9.483], [-12.507, 0.11, 9.483], [-3.348, 2.328, 9.581], [-10.704, 2.328, 9.581], [-2.224, 6.48, 10.025], [-9.581, 6.48, 10.025], [-1.839, 4.098, 10.274], [-9.196, 4.098, 10.274], [0.0, 0.726, 10.274], [-7.357, 0.726, 10.274], [-5.518, 4.098, 10.274], [-12.874, 4.098, 10.274], [-3.678, 0.726, 10.274], [-11.035, 0.726, 10.274], [-6.945, 5.101, 10.614], [-14.299, 5.104, 10.609], [-5.858, 2.512, 11.022], [-13.216, 2.512, 11.021], [-4.061, 4.691, 11.118], [-11.407, 4.689, 11.105], [-1.521, 2.061, 11.655], [-8.875, 2.078, 11.681], [-4.028, 0.719, 12.032], [-11.395, 0.724, 12.028], [-1.423, 4.822, 12.615], [-8.776, 4.78, 12.632], [-6.899, 0.318, 12.802], [-14.244, 0.31, 12.834], [-5.81, 4.514, 13.359], [-13.154, 4.514, 13.328], [-5.534, 2.192, 13.299], [-12.922, 2.202, 13.294], [-3.574, 5.403, 13.277], [-10.932, 5.396, 13.242], [-1.864, 2.072, 13.403], [-9.236, 2.069, 13.421], [-14.682, 5.448, 13.456], [-7.332, 5.463, 13.447], [-3.328, 3.059, 13.75], [-10.703, 3.048, 13.773], [-2.195, 0.458, 14.064], [-9.582, 0.454, 14.012], [-0.422, 2.693, 14.207], [-7.784, 2.65, 14.301], [-7.649, 5.596, 15.158], [-0.266, 5.546, 15.18], [-10.609, 9.284, 17.204], [-4.864, 7.692, 16.819], [-7.513, 9.464, 16.735], [-11.331, 12.36, 17.152], [-13.472, 7.912, 17.165], [-2.49, 10.117, 17.308], [-5.209, 11.402, 16.944], [-8.401, 6.535, 17.154], [-14.229, 10.95, 17.116], [-1.773, 6.999, 16.857], [-13.145, 9.414, 19.889], [-7.321, 8.622, 19.824], [-10.207, 10.944, 19.823], [-13.234, 5.985, 19.773], [-1.485, 8.488, 19.796], [-4.416, 10.256, 19.818], [-7.198, 11.918, 19.63], [-10.34, 7.506, 19.81], [-1.587, 12.034, 19.673], [-4.451, 6.936, 19.746], [-12.268, 7.692, 22.388], [-6.383, 7.017, 22.388], [-9.326, 9.04, 22.388], [-12.268, 11.064, 22.388], [-0.497, 6.343, 22.388], [-3.44, 8.366, 22.388], [-6.383, 10.389, 22.388], [-9.326, 12.412, 22.388], [-0.497, 9.715, 22.388], [-3.44, 11.738, 22.388], [-11.383, 9.44, 25.087], [-5.497, 8.766, 25.087], [-8.44, 10.789, 25.087], [-11.383, 6.068, 25.087], [-14.325, 8.091, 25.087], [-2.554, 10.114, 25.087], [-5.497, 12.138, 25.087], [-8.44, 7.417, 25.087], [-14.325, 11.463, 25.087], [-2.554, 6.742, 25.087]]}, "structure_relaxed_by_DFT": {"cell_angstrom": [[0.0, 6.744, 0.0], [-14.713, 0.0, 0.0], [0.0, 0.0, 30.587]], "elements": ["O", "O", "O", "O", "O", "O", "O", "O", "Ca", "Ca", "Ca", "Ca", "Mo", "Mo", "Mo", "Mo", "O", "O", "O", "O", "O", "O", "O", "O", "O", "O", "O", "O", "O", "O", "O", "O", "Ca", "Ca", "Ca", "Ca", "Mo", "Mo", "Mo", "Mo", "O", "O", "O", "O", "O", "O", "O", "O", "O", "O", "O", "O", "O", "O", "O", "O", "Ca", "Ca", "Ca", "Ca", "Mo", "Mo", "Mo", "Mo", "O", "O", "O", "O", "O", "O", "O", "O", "In", "In", "In", "In", "In", "In", "In", "In", "In", "In", "In", "In", "In", "In", "In", "In", "In", "In", "In", "In", "In", "In", "In", "In", "In", "In", "In", "In", "In", "In", "In", "In", "In", "In", "In", "In", "In", "In", "In", "In"], "positions_angstrom": [[-1.695, 5.919, 5.5], [-9.052, 5.919, 5.5], [-1.399, 2.214, 6.372], [-8.756, 2.214, 6.372], [-6.949, 4.402, 6.59], [-14.306, 4.402, 6.59], [-5.829, 1.802, 6.787], [-13.186, 1.802, 6.787], [-5.646, 6.228, 7.315], [-13.003, 6.228, 7.315], [-3.587, 2.626, 7.288], [-10.944, 2.626, 7.288], [-1.885, 6.106, 7.173], [-9.242, 6.106, 7.173], [-14.657, 2.782, 7.171], [-7.3, 2.782, 7.171], [-3.403, 0.334, 7.366], [-10.76, 0.334, 7.366], [-2.314, 4.508, 7.869], [-9.671, 4.508, 7.869], [-0.401, 0.045, 7.966], [-7.758, 0.045, 7.966], [-5.136, 4.104, 8.541], [-12.493, 4.104, 8.541], [-0.275, 2.772, 8.938], [-7.632, 2.772, 8.938], [-5.15, 0.11, 9.483], [-12.507, 0.11, 9.483], [-3.348, 2.328, 9.581], [-10.704, 2.328, 9.581], [-2.224, 6.48, 10.025], [-9.581, 6.48, 10.025], [-1.839, 4.098, 10.274], [-9.196, 4.098, 10.274], [0.0, 0.726, 10.274], [-7.357, 0.726, 10.274], [-5.518, 4.098, 10.274], [-12.874, 4.098, 10.274], [-3.678, 0.726, 10.274], [-11.035, 0.726, 10.274], [-6.964, 5.097, 10.559], [-14.322, 5.095, 10.551], [-5.846, 2.502, 10.988], [-13.203, 2.5, 10.987], [-4.056, 4.714, 11.081], [-11.408, 4.714, 11.077], [-1.544, 2.051, 11.575], [-8.895, 2.056, 11.594], [-4.041, 0.716, 12.016], [-11.397, 0.72, 12.016], [-1.462, 4.793, 12.554], [-8.819, 4.768, 12.548], [-6.91, 0.321, 12.691], [-14.242, 0.311, 12.693], [-5.819, 4.488, 13.202], [-13.168, 4.483, 13.188], [-5.572, 2.175, 13.317], [-12.947, 2.179, 13.308], [-3.58, 5.363, 13.294], [-10.94, 5.354, 13.284], [-1.885, 2.05, 13.336], [-9.252, 2.042, 13.347], [-14.685, 5.446, 13.335], [-7.338, 5.447, 13.325], [-3.352, 3.025, 13.709], [-10.716, 3.016, 13.718], [-2.192, 0.43, 13.964], [-9.573, 0.427, 13.948], [-0.446, 2.654, 14.147], [-7.809, 2.634, 14.21], [-7.589, 5.569, 15.029], [-0.182, 5.584, 15.047], [-10.686, 9.304, 17.049], [-4.847, 7.876, 16.721], [-7.578, 9.531, 16.723], [-11.281, 12.486, 17.04], [-13.601, 7.907, 17.084], [-2.488, 10.311, 17.094], [-5.288, 11.548, 17.066], [-8.318, 6.51, 17.096], [-14.192, 11.036, 17.043], [-1.851, 7.037, 16.921], [-13.211, 9.452, 19.726], [-7.42, 8.519, 19.696], [-10.326, 10.919, 19.671], [-13.337, 6.005, 19.621], [-1.562, 8.636, 19.627], [-4.487, 10.108, 19.664], [-7.326, 11.835, 19.637], [-10.438, 7.512, 19.643], [-1.686, 12.073, 19.58], [-4.512, 6.852, 19.586], [-12.218, 7.694, 22.2], [-6.333, 7.02, 22.2], [-9.276, 9.043, 22.2], [-12.218, 11.066, 22.2], [-0.447, 6.345, 22.2], [-3.39, 8.368, 22.2], [-6.333, 10.392, 22.2], [-9.276, 12.415, 22.2], [-0.447, 9.717, 22.2], [-3.39, 11.74, 22.2], [-11.333, 9.442, 24.899], [-5.447, 8.768, 24.899], [-8.39, 10.791, 24.899], [-11.333, 6.07, 24.899], [-14.275, 8.093, 24.899], [-2.504, 10.117, 24.899], [-5.447, 12.14, 24.899], [-8.39, 7.419, 24.899], [-14.275, 11.466, 24.899], [-2.504, 6.745, 24.899]]}, "notes_on_the_results": {"warnings": ["The first layer's atoms have moved sideways against one another by 0.6 Å in rms, so that layer has turned or rearranged under the rest of the film, and the results are for that structure. In PET-MAD this placing takes 0.25 J/m² to part, against a median of 0.25 for all 16."]}, "run_times": ["search of a film's placings with PET-MAD (112 atoms): 109 s on 16 vCPUs (Intel Xeon).", "r²SCAN+rVV10 relaxation of a slab, 5 runs (40 to 112 atoms): 46 to 269 s each on 16 vCPUs (AMD EPYC, Intel Xeon).", "r²SCAN+rVV10 levels of a slab (112 atoms): 85 s on 16 vCPUs (Intel Xeon)."]}